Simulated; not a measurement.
{"formula": "Lu(SeO3)F", "space_group": "P2_1/c", "property": "orbital make-up of the electronic states", "method": {"name": "r²SCAN, with Löwdin's projections of the states", "program": "our DFT code", "known_error": "In our tests on 61 crystals, our DFT code and VASP agreed within 0.05 eV on a centre and 1 point on a share nine times in ten, but another choice of orbitals often changes a share by 10 to 60% of itself, and typically moves a centre by 0.1 eV, or by 0.3 for an early metal's d and 0.7 for a metal's p."}, "notes": ["Our DFT code projects the states on free atoms' orbitals, made orthogonal by Löwdin's method, and our own script averages over energy, so counts and shares are approximate.", "A shell's centre is the mean energy of the middle 80% of its filled states, over all its element's atoms, and its marks are the means around their 10% and 90% points. Its count includes its share of the bonds, so a formally empty shell has one too.", "What a shell has below the lowest energy that is counted, as in the 2s bands of N, O and F, is left out, so its count can be short.", "Energies are from the valence-band top, and states are counted down to −12 eV. A shell may have gaps between its marks, so its centre is a mean and needn't be a level. Weight in a distant band can pull a mark far out, and the centre too.", "The shares of the highest filled and the lowest empty state are means over any states that are degenerate with them. Those within 0.3 eV can differ, since a flatter band nearby can outweigh that state.", "The rest of the states lies in shells that aren't named, such as most elements' outer s, or in no orbital, as between the atoms. Most metals' empty p shells aren't projected on, so their neighbours' counts and shares take in part of that weight.", "The d shell of Lu is wide enough to take in part of the neighbours' states, so its weight in the filled states can be too high.", "r²SCAN puts Lu's filled 4f levels too high, so their centre is too shallow.", "These states are calculated without spin–orbit coupling, which would split Lu 4f and Se 4p.", "The remaining notes are on the crystal's structure and ground state.", "The gap in r²SCAN is typically 20 to 30% too narrow, by our tests."], "values": {"filled_shells": {"Lu 5d": {"electrons_per_atom": 1.1, "centre_eV": -3.69, "lower_mark_eV": -6.4, "upper_mark_eV": -1.2}, "Lu 4f": {"electrons_per_atom": 14.0, "centre_eV": -2.06, "lower_mark_eV": -2.5, "upper_mark_eV": -1.7}, "Se 4p": {"electrons_per_atom": 2.1, "centre_eV": -4.74, "lower_mark_eV": -6.0, "upper_mark_eV": -1.0}, "O 2p": {"electrons_per_atom": 4.9, "centre_eV": -2.67, "lower_mark_eV": -6.0, "upper_mark_eV": -0.7}, "F 2p": {"electrons_per_atom": 5.6, "centre_eV": -3.54, "lower_mark_eV": -4.8, "upper_mark_eV": -1.8}}, "shares_within_0.3_eV_of_the_valence_band_top_percent": {"O 2p": 66, "Se 4p": 13, "F 2p": 2, "Lu 5d": 2, "Lu 4f": 2, "the rest": 14}, "shares_within_0.3_eV_of_the_conduction_band_bottom_percent": {"Se 4p": 53, "O 2p": 19, "Lu 5d": 11, "F 2p": 1, "the rest": 16}, "shares_of_the_highest_filled_state_percent": {"O 2p": 64, "Se 4p": 13, "Lu 5d": 3, "F 2p": 2, "Lu 4f": 2, "the rest": 15}, "shares_of_the_lowest_empty_state_percent": {"Se 4p": 53, "O 2p": 17, "Lu 5d": 13, "F 2p": 1, "the rest": 17}}, "structure": {"cell": {"a": 6.493, "b": 6.845, "c": 7.071, "beta": 98.32}, "sites": [["Lu", "4e", 0.137, 0.1407, 0.3255], ["Se", "4e", 0.3538, 0.6195, 0.2897], ["O", "4e", 0.1746, 0.0302, 0.6476], ["O", "4e", 0.1773, 0.6923, 0.7788], ["O", "4e", 0.4813, 0.1853, 0.3619], ["F", "4e", 0.1625, 0.119, 0.0259]], "relaxed_in": "r²SCAN", "starting_structure": "a calculated one from the Materials Project"}, "ground_state": {"method": "r²SCAN", "program": "our DFT code", "energy_above_hull_meV_per_atom": 6, "magnetic_order": "none"}, "run_times": {"this_property": ["Our DFT code, r²SCAN single point with density of states (24 atoms, 4×4×4 k-mesh, 576-point k-mesh for the density of states): 61 s on 16 vCPUs (AMD EPYC)."]}}